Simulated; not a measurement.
{"fragment": "SiI4", "formula": "SiI4", "face": "CoSi₂(110)", "about": "Part of a network of reactions for the thermal atomic layer deposition of CoSi2 on itself. The slab was cut from the crystal at rev-vdW-DF2's lattice (a = 5.349 Å), and is 7.6 Å thick, with its lowest 60% of atoms held and Co and Si outermost. In rev-vdW-DF2 its surface energy is 16% above that of the lowest face that was tried, (111), at chemical potentials midway between those of the film's equilibria with its two neighbouring solids. In rev-vdW-DF2's tests of this slab with Cl, CO and an adatom, a finer k-mesh than the energies' moved an energy of adsorption by up to 0.03 eV (1.8%), a wider cell (where the site was the same) by 0.02 eV (1.3%), and more held layers by 0.03 eV (1.8%), where the percentages are of those energies' mean size.", "method": "Plane-wave PAW DFT. rev-vdW-DF2 made the structures and vibrations, from starts that learned potentials proposed, and r²SCAN+rVV10, optB88-vdW and RPBE are single points on those structures. optB88-vdW is close kin to rev-vdW-DF2, so their agreement shows little, and RPBE has no dispersion, so it binds large fragments too weakly. A star marks what is adsorbed. Each fragment is alone in its cell on a clean face, where a film that grows is crowded and rough. Energies are electronic, with no zero-point energy unless they say so. The slab is Co30Si60, with its lowest 54 atoms held, in a cell of 1.21 nm² by 27.5 Å, with a dipole correction. Its k-mesh is 2×2 shifted for structures and 3×3 shifted for energies, which are extrapolated from a Gaussian smearing of 0.2 eV. Each energy had a search for lower electronic states. rev-vdW-DF2's also tested for a magnet, and the other methods have spin only where it found one. Free molecules and solids were relaxed in rev-vdW-DF2 too, in cells and meshes of their own, and each method has one cutoff for them and the slab. Atoms count as bonded within 1.22 times the sum of their covalent radii plus 0.1 Å, and hollows of different stacking aren't told apart. Wavenumbers are with the slab held still, so by the reduced mass the stretch of a bond to one of its atoms is too low, by up to about half where that atom is much the lighter.", "search": "The learned potential PET-MAD relaxed 112 starts, which were made by bringing the free molecule down onto the face, so a form that lies behind a barrier isn't among them. It then tried 96 changes to the lowest. Another learned potential relaxed 144 more starts. DFT relaxed 5 of the proposed structures.", "known_errors": ["Against 9 binding energies of H, O and small molecules on Ru, Rh and Ir, derived from measurements, the mean absolute error was 0.33 eV (29% of the mean size) in rev-vdW-DF2, 0.49 (43%) in r²SCAN+rVV10, 0.33 (29%) in optB88-vdW and 0.29 (25%) in RPBE. In rev-vdW-DF2, all of them were too strong. RPBE's error is mostly that of NH₃ and two alkanes, which it binds too weakly or not at all. In rev-vdW-DF2, 7 differences between them of over 0.2 eV (0.61 on average) were 25% off, and 100% had the right sign. So rev-vdW-DF2 missed our pass mark (0.2 eV and 25%, with differences under 50% off and 85% right in sign). Trends between faces are barely tested. No measured case had a halogen, a precursor or a large ligand, or was on Mo or a compound.", "A random 75 early fragments were searched again, about three times as hard and from another seed. In rev-vdW-DF2 that found a state over 0.1 eV lower (3% of a mean formation energy) in 6 of them, by at most 0.8 eV. The larger ones among them had had about 50 to 65 starts on PET-MAD, where later ones have 112."], "first_starts_that_became_something_else_on_PET-MAD": {"SiI3* + I*": 3, "SiI2* + 2 I*": 2}, "adsorption_energy_eV": {"reaction": "SiI4(g) → SiI4*", "rev-vdW-DF2": -1.26, "r²SCAN+rVV10": -1.31, "optB88-vdW": -1.31, "RPBE": 0.11, "range": "1.42 eV, 142% of their mean size (0.05 eV without RPBE)", "signs": "differ, but only by RPBE's"}, "formation_energy_eV": {"reaction": "4 HI(g) + SiH4(g) → SiI4* + 4 H2(g)", "rev-vdW-DF2": -3.93, "r²SCAN+rVV10": -4.07, "optB88-vdW": -4.05, "RPBE": -2.21, "range": "1.86 eV, 52% of their mean size (0.14 eV without RPBE)", "signs": "agree"}, "desorption": {"about": "Whole, by detailed balance with an ideal gas, assuming that every collision sticks with no barrier, on 15 sites a nm². It may react sooner. The adsorbate's atoms vibrate harmonically on a rigid slab, with imaginary modes and those under 50 cm⁻¹ raised to that, which understates the entropy of what is loosely bound.", "°C": [200, 300, 400], "rev-vdW-DF2_zero_point_change_on_adsorbing_eV": 0.0, "free_energy_of_adsorption_at_10_Pa_eV": {"rev-vdW-DF2": [0.04, 0.29, 0.55], "r²SCAN+rVV10": [-0.01, 0.24, 0.5], "optB88-vdW": [-0.01, 0.24, 0.5]}, "log10_rate_constant_per_s": {"rev-vdW-DF2": [3.9, 6.1, 7.6], "r²SCAN+rVV10": [3.4, 5.6, 7.2], "optB88-vdW": [3.4, 5.6, 7.2], "range": [0.5, 0.5, 0.4]}, "unbound_at_this_structure_or_too_weakly_bound_for_a_rate_in": ["RPBE"]}, "in_rev-vdW-DF2": {"bonded": "I to 1 Si; I to 1 Co (×2)", "bonds_to_the_slab_Å": {"I3–Si(s)": [3.1], "I4–Co(s)": [2.65], "I5–Co(s)": [2.65]}, "own_bonds_Å": {"I1–Si2": 2.48, "Si2–I3": 2.55, "Si2–I4": 2.57, "Si2–I5": 2.57}, "bader_charge_e": -0.03, "bader_charges_e": {"I1": -0.37, "Si2": 1.08, "I3": -0.27, "I4": -0.23, "I5": -0.23}, "work_function_eV": {"clean": 5.09, "with_it": 4.54}, "d_band_centre_of_the_bonded_atoms_when_clean_eV": -1.17, "largest_move_of_a_slab_atom_Å": 0.22, "wavenumbers_cm-1": "14 20 26 28 37 40 56 58 70 87 92 96 299 305 368", "poses_and_their_eV_above_it_on_the_structures_mesh": [["I to 1 Si; I to 1 Co (×2)", 0.0], ["I to 1 Co (×2); I to 1 Si", 0.0], ["I to 1 Co", 0.24]], "structure_Å": "I1 0.00 0.00 6.17; Si2 -0.18 -0.06 3.70; I3 -2.40 -0.85 2.73; I4 1.61 -1.61 2.71; I5 0.24 2.27 2.71; Si(s) -3.51 -1.24 -0.14; Co(s) 1.11 -1.61 0.11; Co(s) -0.15 1.94 0.11"}, "run_times": ["a search for a fragment's poses with the learned potential PET-MAD (95 atoms): 1,058 s on 16 vCPUs (AMD EPYC).", "relaxations with a learned potential, and not DFT (95 atoms): 21 s on one shared H100.", "rev-vdW-DF2 relaxation of a slab, 6 runs (90 to 95 atoms): 25 to 292 s each on 16 vCPUs (AMD EPYC, Intel Xeon).", "rev-vdW-DF2 single point on a slab, with a search for lower electronic states, 3 runs (90 to 95 atoms): 54 to 509 s each on 16 vCPUs (AMD EPYC, Intel Xeon).", "r²SCAN+rVV10 single point on a slab, with a search for lower electronic states, 2 runs (90 to 95 atoms): 262 to 356 s each on 16 vCPUs (Intel Xeon).", "optB88-vdW single point on a slab, with a search for lower electronic states, 2 runs (90 to 95 atoms): 86 to 99 s each on 16 vCPUs (AMD EPYC, Intel Xeon).", "RPBE single point on a slab, with a search for lower electronic states, 2 runs (90 to 95 atoms): 65 to 86 s each on 16 vCPUs (AMD EPYC, Intel Xeon).", "rev-vdW-DF2 force constants of an adsorbate by finite differences in the DFT code (95 atoms): 547 s on 16 vCPUs (Intel Xeon)."]}